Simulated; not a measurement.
{"formula": "NaY(PO4)F", "space_group": "C2/m", "property": "point defect", "of": {"defect": "F vacancy"}, "method": {"name": "r²SCAN supercell at one k-point, searched from several starting structures in PBEsol, corrected for its size, and set against HSE06's band edges", "program": "VASP 6.6.1, with our DFT code for the band edges and the permittivity, and pydefect 0.10.1 for the correction", "known_error": "Seven anion vacancies' levels were 0.6 eV from measured ones on average; formation energies were 0.5 eV off for Schottky and Frenkel pairs, nearly all in halides, and a like calculation of neutral oxygen vacancies was 0.8 eV off."}, "notes": ["Charges from +1 to −1 were calculated, in a supercell of 64 atoms whose images lie 9.5 Å apart. There, at one mean-value k-point, away from Γ, VASP relaxed six defect structures with PBEsol, and then, with r²SCAN, the best at each charge that the defect held. A relaxation stops, often at its first step in the second functional, once it is predicted to gain under 4 meV more in the first or 8 meV in the second, and that gain is counted. One that runs out of steps may have up to 50 meV left. The size correction (after Kumagai and Oba) uses a static permittivity of 8.4 to 12.1 by axis.", "The remaining notes are on the crystal's structure and ground state.", "The gap in r²SCAN is typically 20 to 30% too narrow, by our tests."], "caution": "Some of these results are doubtful; see the notes after them.", "values": {"host_band_gap_eV": 7.52, "stable_charges": [1, 0, -1], "further_charges_may_be_stable": true, "transition_levels": [{"charges": "+1/0", "above_valence_band_eV": 5.56, "below_conduction_band_eV": 1.96}, {"charges": "0/-1", "above_valence_band_eV": 6.59, "below_conduction_band_eV": 0.92}], "formation_energy_with_fermi_level_at_valence_band_top_eV": {"+1": -3.53, "0": 2.03, "-1": 8.62}, "formation_energy_with_fermi_level_in_mid_gap_eV": 0.23, "growth_for_these_energies": {"favours_the_defect": "most", "chemical_potentials_from_elements_at_0_K_eV": {"F": -4.86}, "in_equilibrium_with": ["solid NaF from the Materials Project", "solid YPO₄ from the Materials Project", "solid Na₃P₇ (structure by analogy)", "solid YOF from the Materials Project", "solid Na₃Y(PO₄)₂ (structure by analogy)"]}, "opposite_growth": {"chemical_potentials_from_elements_at_0_K_eV": {"F": -2.85}, "in_equilibrium_with": ["O₂ gas at 1000 K and 1 bar", "solid NaF from the Materials Project", "solid YPO₄ from the Materials Project", "solid NaYF₄ from the Materials Project", "solid Na₄P₂O₇ from the Materials Project"], "adds_to_formation_energy_eV": 2.02}, "unpaired_electrons": {"+1": 0, "0": 1, "-1": 0}, "capture_of_a_carrier": {"charge_before": 0, "captures": "hole", "zero_phonon_line_eV": 5.56, "relaxation_energy_eV": 1.63, "mean_phonon_energy_meV": 44, "huang_rhys_factor": 36.8, "classical_barrier_to_nonradiative_capture_eV": 2.36, "emission_peak_if_radiative_eV": 3.93, "emission_width_at_300_K_eV": 0.76}}, "structure": {"cell": {"a": 8.916, "b": 6.936, "c": 6.472, "beta": 105.99}, "sites": [["Na", "4g", 0, 0.205, 0], ["Y", "4i", 0.2172, 0, 0.6175], ["P", "4i", 0.346, 0, 0.2233], ["O", "4i", 0.2411, 0, 0.992], ["O", "4i", 0.4821, 0, 0.7744], ["O", "8j", 0.1938, 0.3243, 0.6544], ["F", "4i", 0.0192, 0, 0.3096]], "relaxed_in": "r²SCAN", "starting_structure": "a calculated one from the Materials Project"}, "ground_state": {"method": "r²SCAN", "program": "our DFT code", "energy_above_hull_meV_per_atom": 2, "magnetic_order": "none"}, "notes_on_the_results": {"notes": ["Aligned by the mean electrostatic potential, HSE06's valence-band top lies 0.84 eV below r²SCAN's, and its conduction-band bottom 0.23 eV above r²SCAN's, whose gap is 6.44 eV with the supercell's settings. Unless it is said below, a deep level stays put while those edges move, so its depth changes by that edge's shift.", "At a charge of +1, its 2 nearest Y (at first 2.28 Å away) move about 0.2 Å outwards, its 2 nearest Na (at first 2.42 Å away) move about 0.25 Å outwards, its nearest F (at first 2.58 Å away) moves about 0.85 Å inwards, and its nearest O (at first 2.59 Å away) moves about 0.2 Å inwards. At a charge of 0, with one unpaired electron and 78% of the atoms' spin on two Y, its 2 nearest Y (at first 2.28 Å away) move by under 0.05 Å on average, its 2 nearest Na (at first 2.42 Å away) move about 0.1 Å outwards, its nearest F (at first 2.58 Å away) moves by under 0.05 Å on average, and its nearest O (at first 2.59 Å away) moves about 0.05 Å inwards. At a charge of −1, its 2 nearest Y (at first 2.28 Å away) move about 0.1 Å inwards, its 2 nearest Na (at first 2.42 Å away) move about 0.05 Å inwards, its nearest F (at first 2.58 Å away) moves about 0.05 Å outwards, and its nearest O (at first 2.59 Å away) moves about 0.05 Å outwards.", "These energies put the crystal 2 meV per atom above its competing phases of other formulas, which is within the functional's error, so it is taken as level with them, which narrows the chemical potentials' range or fixes them.", "At a charge of 0 the defect can capture a hole from the valence-band top, which frees 5.56 eV. The atoms then move, by 5.7 amu^½ Å in mass-weighted distance, and give 1.63 eV to phonons, so the emission peaks at 3.93 eV. Of that relaxation, 0.58 eV is the correction for the cell's size, mostly for the ions' polarisation beyond it. The motion and its forces are only those within the cell. By the forces that set off that motion, the phonons' mean energy is 44 meV, and so the Huang–Rhys factor is 37. That makes the band 0.63 eV wide at half its height in the cold, and 0.76 eV at 300 K. The two states' parabolas cross 2.4 eV up, which is the classical barrier to capture without light. Any error in HSE06's gap passes into these energies. Stiff modes rule the phonons' mean energy, so the Huang–Rhys factor is a lower bound. The hole is taken from its band's edge, though by this method it first traps itself in this crystal, by 1.09 eV, which would lower the zero-phonon line by as much. In our tests in GaN, this method's emission peaks were 0.15 to 0.9 eV too low.", "With the Fermi level at the conduction-band bottom, O on F's site and a distant vacancy of O together cost 3.5 eV less, so there this vacancy may turn into such a pair.", "F₂ and O₂ are taken as no richer than at 1000 K and 1 bar, and all else is at 0 K. With the Fermi level less than 3.53 eV above the valence-band top its energy is below zero, so it would form until it had pushed the Fermi level back.", "HSE06 often makes so wide a gap too narrow, by a few tenths of an eV or, in the widest, by over 2 eV, so levels may lie further from one edge or both than is given, and one just inside the true gap may be missed. The edges' error also passes into the formation energies of charged states, and of those with a shallow or localised carrier."]}, "run_times": {"this_property": ["Our DFT code, r²SCAN single point (16 atoms, 48 k-points): 9 s on 4 vCPUs (Intel Xeon).", "Our DFT code, HSE06 single point with band energies (16 atoms, 30 k-points, bands at 2 k-points): 37 s on 16 vCPUs (Intel Xeon).", "Our DFT code, r²SCAN single point with band energies (16 atoms, 100 k-points, bands at 4 k-points): 13 s on 4 vCPUs (Intel Xeon).", "Our DFT code, r²SCAN DFPT Γ-point phonons, permittivity and Born charges with their ground state (16 atoms, 48 k-points, further k-points of its own for the field's response): 28 s on 16 vCPUs (AMD EPYC).", "pydefect, finite-size charge corrections, 7 runs: 2 to 3 s each on 4 vCPUs, summing to 17 s.", "Its runs, timed or not, include those on the perfect crystal, and any on an element, but not those behind its hull of competing phases."]}}